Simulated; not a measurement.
{"material": "rutile TiO₂, as a (110) film clamped to the lattice of WO₂", "wanted": "its permittivity, soft modes and gap, as a capacitor's dielectric", "series": ["rutile TiO₂, as a (110) film clamped to the lattice of an electrode: the electrode changes", "rutile TiO₂, as a (110) film strained towards the lattice of WO₂: the share of the misfit changes", "rutile TiO₂, as a (hkl) film clamped to the lattice of WO₂: the film's plane changes"], "method": "Plane-wave PAW DFT in VASP 6.6.1 (a patched build, r10), at 0 K and without spin, in a neutral periodic cell, Ti₈O₁₆. It has a cutoff of 600 eV, mostly the GW potentials, a correction for Pulay stress, and 16 k-points, moved a quarter of a step off Γ. The learned potential PET-MAD searched for distortions from 33 shaken starts, and PBEsol relaxed its lowest 2 minima and went on from the lowest. Each functional relaxed the atoms and the lattice itself, and went on downhill wherever a vibration at Γ was unstable, alone or with a strain, whose stiffness was taken from the learned potential. So only distortions with this cell's period were tried. The film is a bulk cell with no surfaces, which can stretch and shear out of its plane. Its strain is counted from the stress-free cell's lattice in the same functional, made tetragonal at its own volume, and is positive in tension. The electrode gives only its lattice, which is relaxed in that functional without spin, in a cell that lets its W atoms pair. The misfit is between the two crystals' lattices, each averaged to its ideal phase's symmetry. Force constants are by central differences: along all 69 directions in PBEsol, and along the soft and polar ones (11 in r²SCAN+rVV10 and 10 in the LDA) in the others, with PBEsol's between the rest. Optical permittivities and Born charges are by perturbation theory, which VASP doesn't have for meta-GGAs. So each permittivity that is labelled r²SCAN+rVV10 has that functional's structure and forces, but PBEsol's optical part and Born charges on that structure. For fields of 1 MV/cm, the atoms are relaxed at fixed strain under the field's forces on their zero-field Born charges, with the symmetry that the field leaves. Gaps are on a finer mesh through Γ. A hybrid's is for the r²SCAN+rVV10 structure, as PBEsol's gap there plus the hybrid's change from it on a coarse mesh. The dielectric-dependent hybrid is PBE0 with its share of exact exchange set to 1 over PBEsol's mean optical permittivity there.", "definitions": "Permittivities are relative and at fixed strain, for one domain with classical ions at 0 K, and have no part from moving walls, hopping defects or carriers. a, b and c are the conventional axes of the ideal rutile structure, as this cell deforms them. Where it shears them, values along a, b and c are along the three perpendicular directions that lie nearest to them. A mean is a third of the trace. A numerical range is for every force constant being 0.1 eV/Å² stiffer or softer, and a permittivity is given as over a value where a direction that carries a dipole is too flat to resolve. The permittivity between two fields is the change in electric displacement over the change in field, each applied to the relaxed cell. An axis's soft mode is the lowest transverse vibration that gives at least a tenth of the ions' permittivity along it, or else the one that gives most. Where several give about a tenth, a slight change in the forces can change which that is. Even with no strain, a film's plane can split equal vibrations, and so their share. A negative frequency is an imaginary one. A polar distortion is one that allows a polarisation which the ions on their ideal sites wouldn't, and may be only a dopant's off-centring. Shifts are from the nearest ideal sites, less the anions' mean shift. Their polarisation has no part from the electrons, and includes that of the atoms that move around a dopant or vacancy, which isn't ferroelectricity. Space groups hold within 0.012 Å, and coordinations are Hoppe's effective ones. A cell's framework is the bonds of the cations on Ti's sites, up to 1.3 times each one's mean length. The cell counts as its phase while it keeps most of the ideal framework's bonds, gains few others, and keeps roughly its shape, so it may be tilted, distorted, or rebuilt around a dopant.", "known_errors": ["Against measurements, where the first method is judged by marks that were set beforehand. In these checks alone, a cell with any polar distortion counts as having a 1/ε of 0, since none of the measured crystals is ferroelectric.", "1/ε of rutile, anatase, SnO₂ and GeO₂ at room temperature, in r²SCAN+rVV10, PBEsol and the LDA: 7 values are off by a mean 27%, 31% and 21%, or with signs −23%, −31% and −19% (mark 20%). That misses.", "1/ε of rutile, titanates and BaZrO₃ under 50 K, in r²SCAN+rVV10, PBEsol and the LDA: 6 values are off by a mean 32%, 49% and 31%, or with signs −27%, −49% and −2.7% (mark 20%). That misses.", "1/ε between undoped oxides or their axes, in r²SCAN+rVV10, PBEsol and the LDA: 20 changes are off by 23%, 24% and 26% of their mean size (mark 50%); the sign is right in 20, 20 and 20 of 20 (mark 80%). That passes. Scored again afterwards, with each polar cell's own permittivity: 20 changes are off by 24%, 26% and 26% of their mean size; the sign is right in 20, 19 and 20 of 20.", "Anatase's soft mode under strain, with no measurement on strained rutile, in r²SCAN+rVV10, PBEsol and the LDA: 3 changes are off by 113%, 121% and 62% of their mean size (mark 50%); the sign is right in 3, 3 and 3 of 3 (mark 100%). That misses.", "SrTiO₃'s permittivity between ±1 MV/cm at room temperature, from a fit that is probably extrapolated, and which of two directions in rutile a field lowers more, in r²SCAN+rVV10, PBEsol and the LDA: 1 value is off by 39%, 54% and 17%, or with signs 39%, 54% and 17% (mark 30%); the sign is right in 1, 1 and 1 of 1 (mark 100%). That misses.", "Undoped oxides' soft modes at room temperature, in r²SCAN+rVV10, PBEsol and the LDA: 11 values are off by a mean 17%, 27% and 15%, or with signs −14%, −27% and −9% (mark 15%). That misses.", "Lattice constants from rutile to RuO₂, IrO₂ and SnO₂, in r²SCAN+rVV10, PBEsol and the LDA: 6 changes are off by 10%, 17% and 16% of their mean size (mark 20%); the sign is right in 6, 6 and 6 of 6 (mark 100%). That passes.", "Undoped oxides' lattice constants at room temperature, in r²SCAN+rVV10, PBEsol and the LDA: 12 values are off by a mean 0.2%, 0.3% and 1.2%, or with signs −0.2%, −0.3% and −1.2% (mark 0.5%). That passes.", "Undoped oxides' optical permittivity, which for the first method is PBEsol's on its structure, in r²SCAN+rVV10, PBEsol and the LDA: 7 values are off by a mean 15%, 16% and 15%, or with signs 15%, 16% and 15% (mark 10%). That misses.", "Undoped oxides' gaps, mostly optical ones, in HSE06, the dielectric-dependent hybrid, r²SCAN+rVV10, PBEsol and the LDA: 18 values are off by a mean 8%, 6%, 29%, 42% and 40%, or with signs −2.6%, 3.0%, −29%, −42% and −40% (mark 10%); 11 changes are off by 38%, 20%, 38%, 48% and 43% of their mean size (mark 50%); the sign is right in 10, 11, 10, 9 and 10 of 11 (mark 80%). That passes.", "Undoped rutile TiO₂ is much too soft here. Its permittivity in r²SCAN+rVV10 is about 270 along a and 440 along c, against a measured 90 and 167 at room temperature, and 115 and 251 at 4 K (Samara and Peercy). So it probably turns polar too readily with strain or dopants. In PBEsol even the stress-free crystal distorts, by its vibration at (½, ½, ¼), which the real one doesn't.", "A ferroelectric cell's permittivity is that of one frozen domain. So a dopant or strain that makes it more polar can lower it here, and yet raise it at room temperature, by bringing the Curie point nearer. No such permittivity has a check against measurements.", "A finer k-mesh moved a soft mode's force constant by up to 0.1 eV/Å² in rutile, anatase and SrTiO₃, which is about 3% of a permittivity of 100, and 30% of one of 1,000. Equivalent axes can differ by as much. Four cases were repeated whole on finer meshes, which moved their gaps by under 1%.", "In the first 63 repeats in Quantum ESPRESSO, with other potentials, PBEsol's 1/ε differed by a median 3%. Soft crystals differed more: KTaO₃'s permittivity was about 330 here and 2,500 there, and BaO's 109 and 75.", "The learned potential slightly favours polar forms. Of the first 135 cells that were searched again from another seed, two ended lower, by 1 and 4 meV per formula unit. "], "static_permittivity_normal_to_the_film": {"r²SCAN+rVV10": 64.0, "PBEsol": 75.7, "LDA": 58.1}, "static_permittivity_along_a_b_c": {"r²SCAN+rVV10": [47.8, 47.8, 79.6], "PBEsol": [53.4, 53.4, 90.9], "LDA": [44.5, 44.5, 83.6]}, "mean_static_permittivity": {"r²SCAN+rVV10": 58.4, "PBEsol": 65.9, "LDA": 57.5}, "principal_static_permittivities": {"r²SCAN+rVV10": [31.6, 64.0, 79.6], "PBEsol": [31.1, 75.7, 90.9], "LDA": [31.0, 58.1, 83.6]}, "optical_permittivity_along_a_b_c": {"PBEsol on the r²SCAN+rVV10 structure": [6.27, 6.27, 8.07], "PBEsol": [6.25, 6.25, 8.06], "LDA": [6.36, 6.36, 8.15]}, "normal to the film": {"static_permittivity's_numerical_range": {"r²SCAN+rVV10": [62.7, 65.3], "PBEsol": [73.8, 77.6], "LDA": [57.0, 59.1]}, "permittivity_between_fields_of_±1_MV_per_cm": {"r²SCAN+rVV10": 63.0, "PBEsol": 74.2, "LDA": 57.5}, "polarisation_gained_in_each_field_uC_per_cm2": {"r²SCAN+rVV10": [5.49, 5.49], "PBEsol": [6.48, 6.48], "LDA": [5.0, 5.0]}, "energy_stored_in_each_field_J_per_cm3": {"r²SCAN+rVV10": [2.71, 2.71], "PBEsol": [3.18, 3.18], "LDA": [2.48, 2.48]}}, "soft_mode_along_a_b_c_per_cm": {"r²SCAN+rVV10": [190, 190, 146], "PBEsol": [174, 174, 104], "LDA": [202, 202, 147]}, "its_share_of_the_ions'_permittivity": {"r²SCAN+rVV10": [0.45, 0.45, 0.14], "PBEsol": [0.64, 0.64, 0.1], "LDA": [0.57, 0.57, 0.14]}, "the_cell's_lowest_and_highest_optical_vibration_per_cm": {"PBEsol": [64, 807]}, "gap_eV": {"r²SCAN+rVV10": 2.47, "PBEsol": 2.09, "LDA": 2.05, "HSE06": 3.64, "dielectric-dependent hybrid": 3.41}, "dielectric-dependent_hybrid's_share_of_exact_exchange": 0.145, "space_group": {"r²SCAN+rVV10": "Imma", "PBEsol": "Imma", "LDA": "Imma"}, "a_b_c_A": {"r²SCAN+rVV10": [4.763, 4.763, 2.772], "PBEsol": [4.766, 4.766, 2.769], "LDA": [4.729, 4.729, 2.755]}, "angles_deg": {"r²SCAN+rVV10": [90.0, 90.0, 93.0], "PBEsol": [90.0, 90.0, 93.0], "LDA": [90.0, 90.0, 93.2]}, "volume_per_formula_unit_A3": {"r²SCAN+rVV10": 31.39, "PBEsol": 31.4, "LDA": 30.75}, "mean_polar_shift_of_Ti_along_a_b_c_A": {"r²SCAN+rVV10": [0.0, 0.0, 0.0], "PBEsol": [0.0, 0.0, 0.0], "LDA": [0.0, 0.0, 0.0]}, "as_a_film": {"normal_along_a_b_c": [0.71, 0.71, 0.0], "electrode's_a_c_A": {"r²SCAN+rVV10": [4.887, 2.772], "PBEsol": [4.89, 2.769], "LDA": [4.86, 2.755]}, "strain_of_a_c_that_sets_the_plane_percent": {"r²SCAN+rVV10": [6.62, -6.06], "PBEsol": [6.46, -5.8], "LDA": [6.77, -5.62]}, "mean_stress_in_the_plane_GPa": {"r²SCAN+rVV10": -9.1, "PBEsol": -8.6, "LDA": -6.8}, "energy_over_the_stress-free_cell_meV_per_formula_unit": {"r²SCAN+rVV10": 198.8, "PBEsol": 166.8, "LDA": 182.3}}, "what_explains_them_in_r²SCAN+rVV10": {"by_element": {"Ti": {"mean_bond_A": 1.914, "shortest_bond_A": 1.807, "coordination": 5.4, "largest_shift_A": 0.28, "mean_PBEsol_born_charge_along_a_b_c_e": [5.32, 5.32, 7.28]}, "O": {"largest_shift_A": 0.04, "mean_PBEsol_born_charge_along_a_b_c_e": [-2.66, -2.66, -3.64]}}, "framework's_bonds": {"ideal": 48, "lost": 0, "new": 0}, "valence_edge": {"over_the_mean_potential_at_the_oxygen_cores_eV": 122.54, "elements'_shares": {"O": 0.93, "Ti": 0.07}}, "conduction_edge": {"over_the_mean_potential_at_the_oxygen_cores_eV": 125.0, "elements'_shares": {"Ti": 0.93, "O": 0.07}}}, "changes": {"from": "rutile TiO₂, as a (110) film at 0% biaxial strain", "1000 over the static permittivity normal to the film": {"r²SCAN+rVV10": 11.9, "PBEsol": 9.8, "LDA": 12.1, "methods_agree_on_the_sign": "yes"}, "1000 over the mean static permittivity": {"r²SCAN+rVV10": 14.0, "PBEsol": 13.2, "LDA": 13.3, "methods_agree_on_the_sign": "yes"}, "the permittivity between fields of ±1 MV/cm normal to the film": {"r²SCAN+rVV10": -130.0, "PBEsol": -150.8, "LDA": -105.5, "methods_agree_on_the_sign": "yes"}, "the gap, in eV": {"r²SCAN+rVV10": 0.26, "PBEsol": 0.22, "LDA": 0.21, "HSE06": 0.24, "dielectric-dependent hybrid": 0.41, "methods_agree_on_the_sign": "yes"}}, "r²SCAN+rVV10_structure": {"cell_A": [[4.635, 4.635, 0.0], [4.887, -4.887, 0.0], [-4.761, 0.126, -5.544]], "fractional_positions": {"Ti": "0.3744 0.8342 0.7488; 0.1256 0.6658 0.2512; 0.8744 0.4146 0.7488; 0.2500 0.2500 0.5000; 0.6256 0.0854 0.2512; 0.0000 0.0312 0.0000; 0.7500 0.7500 0.5000; 0.5000 0.4688 0.0000", "O": "0.3723 0.1787 0.7446; 0.3762 0.5666 0.7525; 0.0544 0.7500 0.5000; 0.4456 0.7500 0.5000; 0.1277 0.3213 0.2554; 0.1238 0.9334 0.2475; 0.1950 0.5028 0.0000; 0.8723 0.0659 0.7446; 0.8762 0.6859 0.7525; 0.5544 0.2500 0.5000; 0.9456 0.2500 0.5000; 0.6277 0.4341 0.2554; 0.3050 0.9972 0.0000; 0.6950 0.9972 0.0000; 0.6238 0.8141 0.2475; 0.8050 0.5028 0.0000"}}, "run_times": ["a search with the learned potential PET-MAD, 3 runs (12 to 24 atoms): 47 to 109 s each on 16 vCPUs (AMD EPYC).", "PBEsol relaxation in VASP, 8 runs (12 to 24 atoms): 165 to 577 s each on 16 vCPUs (AMD EPYC, Intel Xeon).", "PBEsol forces on displaced atoms in VASP, 11 runs (24 atoms): 512 to 1,017 s each on 16 vCPUs (AMD EPYC, Intel Xeon).", "r²SCAN+rVV10 relaxation in VASP, 3 runs (12 to 24 atoms): 807 to 1,492 s each on 16 vCPUs (AMD EPYC, Intel Xeon).", "PBEsol permittivity and Born charges by perturbation theory in VASP, 3 runs (24 atoms): 970 to 1,226 s each on 16 vCPUs (AMD EPYC).", "r²SCAN+rVV10 forces on displaced atoms in VASP, 6 runs (24 atoms): 600 to 1,012 s each on 16 vCPUs (AMD EPYC, Intel Xeon).", "r²SCAN+rVV10 relaxation under constant forces in VASP (24 atoms): 1,403 s on 16 vCPUs (AMD EPYC).", "r²SCAN+rVV10 levels on a fine mesh in VASP (24 atoms): 399 s on 16 vCPUs (AMD EPYC).", "PBEsol relaxation under constant forces in VASP (24 atoms): 186 s on 16 vCPUs (Intel Xeon).", "PBEsol levels on a fine mesh in VASP, 3 runs (24 atoms): 272 to 348 s each on 16 vCPUs (AMD EPYC).", "LDA relaxation in VASP, 3 runs (12 to 24 atoms): 205 to 877 s each on 16 vCPUs (AMD EPYC, Intel Xeon).", "LDA forces on displaced atoms in VASP, 3 runs (24 atoms): 144 to 894 s each on 16 vCPUs (AMD EPYC, Intel Xeon).", "LDA permittivity and Born charges by perturbation theory in VASP (24 atoms): 962 s on 16 vCPUs (AMD EPYC).", "LDA relaxation under constant forces in VASP (24 atoms): 125 s on 16 vCPUs (AMD EPYC).", "LDA levels on a fine mesh in VASP (24 atoms): 202 s on 16 vCPUs (AMD EPYC).", "HSE06 single point in VASP, 2 runs (24 atoms): 559 to 667 s each on 32 vCPUs (AMD EPYC).", "dielectric-dependent hybrid single point in VASP (24 atoms): 388 s on 32 vCPUs (AMD EPYC)."]}